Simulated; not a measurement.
{"formula": "ScRuPdAl", "space_group": "P4mm", "property": "orbital make-up of the electronic states", "method": {"name": "r²SCAN, with Löwdin's projections of the states", "program": "our DFT code", "known_error": "In our tests on 61 crystals, our DFT code and VASP agreed within 0.05 eV on a centre and 1 point on a share nine times in ten, but another choice of orbitals often changes a share by 10 to 60% of itself, and typically moves a centre by 0.1 eV, or by 0.3 for an early metal's d and 0.7 for a metal's p."}, "notes": ["Our DFT code projects the states on free atoms' orbitals, made orthogonal by Löwdin's method, and our own script averages over energy, so counts and shares are approximate.", "A shell's centre is the mean energy of the middle 80% of its filled states, over all its element's atoms, and its marks are the means around their 10% and 90% points. Its count includes its share of the bonds, so a formally empty shell has one too.", "Energies are from the Fermi level, and states are counted down to −12 eV, or −17 for Sc 3d and Al 3p. A shell may have gaps between its marks, so its centre is a mean and needn't be a level. Weight in a distant band can pull a mark far out, and the centre too.", "Densities of states are of both spins, and are converged to about 5%, except beside narrow peaks and in dips. Those at the Fermi level are averaged over about 0.1 eV, so beside a steep edge they take in its tail.", "The rest of the states lies in shells that aren't named, such as most elements' outer s, or in no orbital, as between the atoms. Most metals' empty p shells aren't projected on, so their neighbours' counts and shares take in part of that weight.", "The d shell of Sc is wide enough to take in part of the neighbours' states, so its weight in the filled states and at the Fermi level can be too high."], "structure": {"cell": {"a": 3.155, "c": 6.165}, "sites": [["Sc", "1a", 0, 0, 0], ["Ru", "1b", 0.5, 0.5, 0.2549], ["Pd", "1b", 0.5, 0.5, 0.7191], ["Al", "1a", 0, 0, 0.4714]], "relaxed_in": "r²SCAN", "starting_structure": "a calculated one from the Open Quantum Materials Database"}, "values": {"filled_shells": {"Sc 3d": {"electrons_per_atom": 1.8, "centre_eV": -2.38, "lower_mark_eV": -4.5, "upper_mark_eV": -0.7}, "Ru 4d": {"electrons_per_atom": 7.6, "centre_eV": -2.23, "lower_mark_eV": -4.3, "upper_mark_eV": -1.0}, "Pd 4d": {"electrons_per_atom": 9.3, "centre_eV": -3.76, "lower_mark_eV": -5.0, "upper_mark_eV": -2.2}, "Al 3p": {"electrons_per_atom": 2.1, "centre_eV": -3.66, "lower_mark_eV": -6.6, "upper_mark_eV": -0.8}}, "states_at_the_fermi_level_per_eV_per_atom": 0.27, "mean_states_per_eV_per_atom_in_ranges_from_the_fermi_level": {"−1.5 to 0 eV": 0.66, "−0.3 to 0 eV": 0.26, "0 to 0.3 eV": 0.25, "0 to 1.5 eV": 0.39}, "shares_at_the_fermi_level_percent": {"Sc 3d": 28, "Al 3p": 19, "Ru 4d": 17, "Pd 4d": 10, "the rest": 25}, "states_at_the_fermi_level_per_eV_per_atom_of_its_element": {"Sc 3d": 0.3, "Ru 4d": 0.18, "Pd 4d": 0.11, "Al 3p": 0.21}}, "ground_state": {"method": "r²SCAN", "program": "our DFT code", "energy_above_hull_meV_per_atom": 45, "magnetic_order": "none"}, "notes_on_the_results": {"notes": ["Within 1.5 eV of the Fermi level the density of states, per eV and atom and averaged over about 0.1 eV, is highest (1.27) at the lower end of that range. Within 1.5 eV of the Fermi level it is lowest (0.22) at +0.35 eV.", "The remaining notes are on the crystal's structure and ground state.", "The crystal lies 45 meV per atom above another structure of this formula, one from our own calculations in space group P4/nmm."]}, "run_times": {"this_property": ["Our DFT code, r²SCAN single point with density of states (4 atoms, 726 k-points, 4,851-point k-mesh for the density of states): 54 s on 4 vCPUs (Intel Xeon)."]}}